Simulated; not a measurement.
{"formula": "BaPtAs2", "space_group": "P2/m", "property": "relaxed structure and formation energy", "method": {"name": "r²SCAN+rVV10", "program": "our DFT code"}, "notes": ["A learned potential took the relaxation's first steps, and DFT finished it. No distortion of lower symmetry was looked for, except any that an order of spins or orbitals brings, so the crystal may be unstable against one.", "The values with spin–orbit coupling rest on a further run, with no atom moved. All the others leave it out. In our tests on six compounds, our DFT code and VASP differed by 0.01 eV per atom on average in the coupling's effect on the formation energy.", "The hull is built from a list of measured and predicted phases of these elements, in the same method. Most of those were relaxed by a learned potential and then loosely by DFT, which in a few left the potential's cell as it was.", "In our tests the cohesive energies of 22 transition metals missed by 0.4 eV per atom on average, and a compound carries its elements' errors in proportion.", "The states at the Fermi level are averaged over about 0.1 eV.", "The formation energy is relative to bcc Ba, fcc Pt and grey As."], "values": {"formation_energy_eV_per_atom": -0.972, "energy_above_hull_meV_per_atom": 22, "cohesive_energy_eV_per_atom": 4.59, "band_gap_eV": 0.0, "states_at_fermi_level_per_eV_per_atom": 0.11, "unenhanced_sommerfeld_coefficient_mJ_per_K2_per_mol_of_atoms": 0.26, "density_g_per_cm3": 8.01, "volume_Å3_per_atom": 25.0, "magnetic_order": "none", "formation_energy_with_spin_orbit_eV_per_atom": -0.956, "band_gap_with_spin_orbit_eV": 0.0, "states_at_fermi_level_with_spin_orbit_per_eV_per_atom": 0.11, "dimensions_of_bonding": 3, "is_polar": false, "nearest_neighbours_Å": {"Pt–As": 2.51, "Ba–Pt": 3.16}, "neighbours": {"Ba": "2 Pt at 3.16 Å and 4 As at 3.24 Å [4 more As at 3.86 Å]", "Pt": "4 As at 2.51 Å and 2 Ba at 3.16 Å [PtAs₄ square, angles 72 to 108°]", "As": "2 Pt at 2.51 Å, 2 As at 2.54 and 2.94 Å and 2 Ba at 3.24 Å"}, "lowest_mixture_of_other_formulas": [{"formula": "BaPt4As6", "space_group": "C2/c", "share_of_atoms": 0.458, "formation_energy_eV_per_atom": -0.772, "structure_is_from": "the Materials Project"}, {"formula": "Ba3As4", "space_group": "Fdd2", "share_of_atoms": 0.292, "formation_energy_eV_per_atom": -1.213, "structure_is_by_analogy": true}, {"formula": "BaPtAs", "space_group": "P2_13", "share_of_atoms": 0.25, "formation_energy_eV_per_atom": -1.148, "structure_is_from": "the Materials Project"}], "energy_above_that_mixture_meV_per_atom": 22}, "structure": {"cell": {"a": 4.782, "b": 4.062, "c": 5.268, "beta": 102.31}, "sites": [["Ba", "1a", 0, 0, 0], ["Pt", "1g", 0.5, 0, 0.5], ["As", "2n", 0.2563, 0.5, 0.6291]], "relaxed_in": "r²SCAN+rVV10", "before_relaxation": {"source": "a calculated one from the Alexandria database", "space_group": "P2/m", "cell": {"a": 4.85, "b": 4.122, "c": 5.352, "beta": 101.1}, "sites": [["Ba", "1a", 0, 0, 0], ["Pt", "1g", 0.5, 0, 0.5], ["As", "2n", 0.2552, 0.5, 0.6264]]}}, "notes_on_the_results": {"notes": ["Through its 4 As, Ba shares edges with 2 Ba and 2 Pt, and corners with 4 Pt. Through its 4 As, Pt shares edges with 2 Ba and 2 Pt, and corners with 4 Ba.", "Another structure of this formula, one from the Materials Project in space group Cmcm, lies 9 meV per atom below the crystal. That structure has a formation energy of −0.981 eV per atom and 23.2 Å³ per atom, and is listed with 8 atoms in its primitive cell. On its own mesh of k-points, that structure's gap is zero in r²SCAN+rVV10. The Materials Project or the COD lists a sample in that space group.", "No moments survive from a start with parallel spins.", "Its electrons could fill whole bands, but these overlap the next by at least 1.31 eV."], "on_the_method": {"known_error": "On compounds with a large volume per atom in our tests, it missed measured formation enthalpies by 0.06 eV per atom and volumes by 1.7% on average. Its competing phases and elements may have used any of our builds. Put on one zero, their energies agreed within 0.13 meV per atom in nine of ten, but about one magnetic run in fifty ended in another state."}}, "run_times": {"relaxation_and_ground_state": ["The learned potential PET-MAD, first guess at the structure, which DFT may not use (4 atoms): 12 s on 4 vCPUs (AMD EPYC).", "Our DFT code, r²SCAN+rVV10 single point, 3 runs (4 atoms): from 10 s (90 k-points, spin-polarised) to 17 s (336 k-points, spin-polarised, light settings) on 4 vCPUs (AMD EPYC), summing to 38 s.", "Our DFT code, r²SCAN+rVV10 relaxation, 2 runs (4 atoms, 7 steps): 11 s (392 k-points) and 39 s (2,016 k-points) on 16 vCPUs (AMD EPYC).", "Our DFT code, r²SCAN+rVV10 single point with band energies (4 atoms, 448 k-points, bands at 591 k-points): 9 s on 16 vCPUs (AMD EPYC).", "Our DFT code, r²SCAN+rVV10 single point with density of states (4 atoms, 1,458 k-points): 16 s on 16 vCPUs (AMD EPYC).", "Our DFT code, r²SCAN+rVV10+SOC single point with density of states (4 atoms, 1,458 k-points): 36 s on 16 vCPUs (AMD EPYC).", "Together these used 33 vCPU-minutes."]}}